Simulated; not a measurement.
{"formula": "Cs2Li2UTe4", "space_group": "C2/m", "property": "altermagnetism and spin splitting", "method": {"name": "r²SCAN+rVV10", "program": "dft", "known_error": "Its classing of a given order agreed with a second analysis for all 137 antiferromagnets in our tests, so it is as sure as the calculated order and structure."}, "notes": ["These values belong to the calculated collinear order, which may well not be the real one, and another order would have others.", "The values leave out spin–orbit coupling.", "The remaining notes are on the crystal's structure and ground state.", "A partly filled 5f shell has several states in r²SCAN, and a calculation can end in one that is up to 0.1 eV per atom above the lowest, with another gap and another ranking of the magnetic orders. In our tests, r²SCAN's volumes for metals with moments on uranium ran from 4% too small to 7% too large.", "The moments on uranium are the spins alone, without the orbital moment, which opposes the spin and is usually as large or larger. The real moments on uranium, and their order, may be quite different, and in many such metals they vanish.", "With spin–orbit coupling a gap in r²SCAN+rVV10 is usually too narrow, so it needn't be nearer the real one than the gap without.", "r²SCAN+rVV10 can choose the wrong magnetic order, or give one to a crystal that really has none."], "caution": "The crystal's structure or ground state is in some doubt; see the notes after the results.", "values": {"is_altermagnet": false, "largest_spin_moment_within_a_sphere_μB": 2.23}, "structure": {"cell": {"a": 16.732, "b": 4.606, "c": 8.731, "beta": 108.88}, "sites": [["Cs", "4i", 0.1367, 0, 0.5639], ["Li", "4i", 0.3196, 0, 0.0138], ["U", "2a", 0, 0, 0], ["Te", "4i", 0.192, 0, 0.164], ["Te", "4i", 0.4845, 0, 0.227]], "relaxed_in": "r²SCAN+rVV10", "starting_structure": "a calculated one from the Alexandria database"}, "ground_state": {"method": "r²SCAN+rVV10", "program": "dft", "energy_above_hull_meV_per_atom": 0, "magnetic_order": "antiferromagnetic", "kind_of_order_is_decided_in_this_method": false}, "notes_on_the_results": {"notes": ["In the calculated order, spins are parallel out to 4.61 Å, and opposed in all of the U–U pairs at 8.68 Å and in all at 8.73 Å. The real crystal's pattern can be another.", "It isn't an altermagnet, since a translation takes one spin's atoms to the other's, which makes the two spins' bands the same at every k-point. None of the orders that were searched is one.", "The remaining notes are on the crystal's structure and ground state.", "The magnetic order is undecided, since the lowest states are too close to rank with confidence.", "In r²SCAN+rVV10, a gap as narrow as this crystal's is often half the real one, or less."]}}